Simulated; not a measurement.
{"formula": "KHgSb", "space_group": "P6_3/mmc", "property": "phonon-limited electrical resistivity", "method": {"name": "An attempt at harmonic phonons and their coupling to the electrons by linear response in r²SCAN, without spin–orbit coupling, and then at the Boltzmann equation, whose result our own script scales to the converged plasma energy", "program": "dft"}, "notes": ["The DFT code relaxed the crystal again in r²SCAN, where its volume is 3.8% larger and its cell's proportions change by 3%. Linear response gave its harmonic phonons and their coupling to the electrons, on a mesh that stands for a supercell 15 Å wide. The electrons' smearing of 0.4 eV, with which the phonons were calculated, can hide a weak charge-density wave. For the sums over the Fermi surface, the phonons and their coupling were interpolated onto a much denser mesh.", "Spin–orbit coupling is left out, which may matter with Hg.", "The second relaxation and the linear response have no dispersion forces.", "The remaining notes are on the crystal's structure and ground state.", "The ground state's two gaps alone don't show whether spin–orbit coupling has inverted the bands."], "caution": "Some of these results are doubtful; see the notes after them.", "values": {"resistivity_300K_microohm_cm": null}, "structure": {"cell": {"a": 4.823, "c": 9.941}, "sites": [["K", "2a", 0, 0, 0], ["Hg", "2c", "1/3", "2/3", 0.25], ["Sb", "2d", "1/3", "2/3", 0.75]], "relaxed_in": "r²SCAN+rVV10", "starting_structure": "a calculated one from the Materials Project"}, "ground_state": {"method": "r²SCAN+rVV10", "program": "dft", "energy_above_hull_meV_per_atom": 0, "magnetic_order": "none"}, "notes_on_the_results": {"notes": ["With spin–orbit coupling the ground state has a gap, so the real crystal may be no metal, though it's calculated as one here.", "No value is given. It is a semimetal or a poor metal, with a plasma energy of 0.7 eV in r²SCAN, whose few carriers depend too much on the functional and the mesh.", "The run's numbers follow all the same. They may be far off.", "By the Boltzmann equation, phonons give a perfect crystal 106 μΩ cm at 300 K, as the inverse of its mean conductivity. It is 71.4 in the plane of a and b, and 3816 along c.", "Carriers, in r²SCAN: a plasma energy of 0.71 eV, 0.04 states per eV per atom at the Fermi level, and a root mean square speed of 0.41 × 10⁶ m/s. The plasma energy is a root mean square over directions. It is 0.866 in the plane of a and b, and 0.146 along c.", "Scattering: λ = 0.09, and λ_tr = 0.07 with each collision counted by how much it turns the current. Half of λ_tr comes from phonons under 14.6 meV. The lifetime, by Drude's formula, is 90.9 fs.", "In μΩ cm, the resistivity is 1207 λ_tr over the square of the plasma energy in eV, times 0.98 for how fully 300 K excites the phonons, and times 0.64 for the rest: the current favours the states that scatter least, and the bands change within kT of the Fermi level. With only the temperature and the phonons' excitation changed, as in Ziman's formula, it rises by 0.349% per K at 300 K, and falls to 20.0 μΩ cm at 77 K, where that formula errs high. Half of the resistivity at 77 K comes from phonons under 14.3 meV.", "The mean free path, weighted by the current, is 63.5 nm. A square wire 8 nm wide along a, the best of three directions at right angles, would have 351 μΩ cm, if its walls scatter every electron diffusely. Wires in other directions may differ: in our two tests on cubic metals, they gave up to 7% more in NiAl, and about twice as much in ReO₃.", "By Drude's formula, the resistivity is scaled from the plasma energy on the Fermi surface's mesh to the converged one. The mean free path isn't scaled, and its change with the mesh isn't given. With an eighth of the points on the mesh for the Fermi surface, the resistivity comes out 9% higher, and changes by up to 9% along single directions, and the wire's differs by 4%. That is usually mostly the coarser mesh's own error, and no error bar. The full mesh's density of states is within 3% of the converged one. The phonons' own mesh wasn't refined. At q = (0.5, 0, 0) and q = (0.5, 0, 0.5) in the reciprocal axes of the cell that is given, where a distortion would double the primitive cell, the phonons are merely interpolated, so an instability there could be missed. Correcting the interpolated phonons on a finer mesh of k-points moves λ by an estimated 16%, so it is rougher than usual.", "The remaining notes are on the crystal's structure and ground state.", "The ground state's bands, in r²SCAN+rVV10, touch or overlap only slightly, and that functional can close a real gap."], "on_the_method": {"known_error": "In our tests it gave 0.35 to 1.6 times the measured resistivities of 37 compounds, and typically 0.85 times. Those runs had passed the checks that this one failed."}}, "run_times": {"this_property": ["r²SCAN single point, 3 runs (6 atoms): from 7 s (75 k-points) to 13 s (500 k-points) on 4 vCPUs (AMD EPYC), summing to 28 s.", "r²SCAN relaxation (6 atoms, 108 k-points, 5 steps): 13 s on 4 vCPUs (AMD EPYC).", "r²SCAN DFPT electron–phonon coupling with its ground state, Boltzmann resistivity and Eliashberg equations (6 atoms, 144 k-points, 18-point q-mesh, 3,888-point fine k- and q-mesh): 23 min on 60 vCPUs (Intel Xeon).", "Together these used 23 vCPU-hours."]}}